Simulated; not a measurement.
{"formula": "Ca6AgIn2", "space_group": "P-3m1", "property": "magnetic ground state among collinear orders", "method": {"name": "r²SCAN", "program": "dft", "known_error": "On metals with no moment on V to Ni or in an f shell in our tests, it told rightly whether a magnet has a net moment or is an antiferromagnet in 4 of 7, gave moments to 7 of 18 that have no magnetic order, and made weak magnets' moments several times too large. Its competing phases and elements may have used any of our builds. Put on one zero, their energies agreed within 0.13 meV per atom in nine of ten, but about one magnetic run in fifty ended in another state."}, "notes": ["The moments are spins alone, and a site's is that within a sphere whose radius is about 0.4 of its atom's shortest bond.", "A label such as Ca1 counts that element's sites, in the structure's order."], "caution": "Some of these results are doubtful; see the notes after them.", "structure": {"cell": {"a": 5.556, "c": 10.436}, "sites": [["Ca", "2c", 0, 0, 0.2805], ["Ca", "2d", "1/3", "2/3", 0.08], ["Ca", "2d", "1/3", "2/3", 0.4304], ["Ag", "1a", 0, 0, 0], ["In", "2d", "1/3", "2/3", 0.7447]], "relaxed_in": "r²SCAN", "starting_structure": "a calculated one from the Alexandria database"}, "values": {"magnetic_order": "ferromagnetic", "kind_of_order_is_decided_in_this_method": false, "net_moment_μB_per_formula_unit": 0.92, "magnetisation_T": 0.039, "site_moments_μB": {"Ca1": 0.04, "Ca2": 0.03, "Ca3": 0.06}, "spin_polarisation_at_fermi_level_percent": -6, "list_of_orders": [{"order": "parallel spins", "energy_meV_per_magnetic_atom": 0}, {"order": "no moments", "energy_meV_per_magnetic_atom": 8.2}]}, "ground_state": {"method": "r²SCAN", "program": "dft", "energy_above_hull_meV_per_atom": 40}, "notes_on_the_results": {"notes": ["By their coarse meshes of k-points, the list's energies can be several meV off.", "The polarisation is averaged over about 0.1 eV, and is negative since it favours the minority spin.", "Another structure of this formula, one from Alexandria in space group P4_2/mnm, lies 24 meV per atom below the crystal.", "The magnetic order is undecided, since a rougher run with opposed spins, which are slight within the atomic spheres, ended near or below parallel spins and wasn't followed up. The values are for the lowest of the other states. DFT often gives a metal weak moments that the real one lacks, so this one's may not be real.", "No state is clearly lower than this one, of those found from seven collinear starts. The list's distances and energies, per Ca, are from rougher runs with fewer k-points, on the structure relaxed from parallel spins. With the full k-points, and relaxed only where that promised a gain, the best other state lies 7.5 meV per Ca higher. Most of the moment lies outside the spheres of the atoms that count as magnetic, so these energies aren't couplings between those atoms' spins. One rougher run, whose opposed spins are slight within the atomic spheres, ended 0.8 meV per Ca below parallel spins, and isn't counted among the other states. So parallel spins may lead by less or not at all."]}}